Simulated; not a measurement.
{"formula": "Sr3PdAg", "space_group": "P2_1/c", "property": "plasma frequency and Fermi velocity", "method": {"name": "r²SCAN", "program": "The DFT code and BoltzTraP2 26.3.1", "known_error": "In our tests on 28 metals, its plasma frequencies missed the measured ones by 13% in the median and were mostly too high, most of all in the magnets Fe and FeSn, at 1.7 and 2.6 times the measured."}, "notes": ["BoltzTraP2 interpolated the bands from 1775 irreducible k-points. The sums over the Fermi surface are at 300 K, without spin–orbit coupling. The plasma frequency is Drude's, unscreened. All electrons are taken to have one mean free path λ, which isn't calculated. Correlations that make electrons heavier are left out."], "values": {"plasma_frequency_eV": 2.31, "rms_fermi_velocity_1e5_m_per_s": 3.54, "resistivity_times_mean_free_path_1e-16_ohm_m2": 35.3, "lowest_plasma_frequency_eV": 1.87, "highest_plasma_frequency_eV": 2.59, "resistivity_times_mean_free_path_along_best_axis_1e-16_ohm_m2": 29.0, "resistivity_times_mean_free_path_along_worst_axis_1e-16_ohm_m2": 50.1}, "structure": {"cell": {"a": 9.903, "b": 8.025, "c": 9.187, "beta": 107.95}, "sites": [["Sr", "4e", 0.0693, 0.0013, 0.2205], ["Sr", "4e", 0.3079, 0.166, 0.6199], ["Sr", "4e", 0.3565, 0.6931, 0.5215], ["Pd", "4e", 0.4087, 0.0244, 0.3463], ["Ag", "4e", 0.0468, 0.6665, 0.0234]], "relaxed_in": "r²SCAN", "starting_structure": "a calculated one from the Alexandria database"}, "ground_state": {"method": "r²SCAN", "program": "dft", "energy_above_hull_meV_per_atom": 36, "magnetic_order": "none"}, "notes_on_the_results": {"notes": ["The plasma frequency is 2.59 eV along b, 2.41 at 7° from the normal to the ab plane and 1.87 at 7° from a, with a root mean square of 2.31. On their own k-mesh, these sums have 0.57 states per eV and atom at the Fermi level.", "The resistivity times λ is 29.0 × 10⁻¹⁶ Ω m² along b, 32.7 at 10° from the normal to the ab plane and 50.1 at 10° from a, with a harmonic mean of 35.3."]}, "run_times": {"this_property": ["r²SCAN single point with band energies, 10 runs (20 atoms, 72 k-points): from 42 s (bands at 39 k-points) to 2.9 min (bands at 887 k-points) on 16 vCPUs (Intel Xeon), summing to 18 min.", "BoltzTraP2, band interpolation and Boltzmann transport, 5 runs (20 atoms): from 2 s (9 bands, 39 irreducible k-points) to 22 s (10 bands, 1,775 irreducible k-points) on 4 vCPUs (Intel Xeon), summing to 32 s.", "Together these used 4.9 vCPU-hours."]}}